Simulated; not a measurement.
{"formula": "Mg2Cd3Se5", "space_group": "I-4m2", "property": "orbital make-up of the electronic states", "method": {"name": "r²SCAN+rVV10, with Löwdin's projections of the states", "program": "our DFT code", "known_error": "In our tests on 61 crystals, our DFT code and VASP agreed within 0.05 eV on a centre and 1 point on a share nine times in ten, but another choice of orbitals often changes a share by 10 to 60% of itself, and typically moves a centre by 0.1 eV, or by 0.3 for an early metal's d and 0.7 for a metal's p."}, "notes": ["Our DFT code projects the states on free atoms' orbitals, made orthogonal by Löwdin's method, and our own script averages over energy, so counts and shares are approximate.", "A shell's centre is the mean energy of the middle 80% of its filled states, over all its element's atoms, and its marks are the means around their 10% and 90% points. Its count includes its share of the bonds, so a formally empty shell has one too.", "In our tests against measurement (in arXiv:1505.05245 and arXiv:2007.11150), r²SCAN put the d states of Zn and Cd 1.6 to 3.2 eV too high.", "Energies are from the valence-band top, and states are counted down to −17 eV. A shell may have gaps between its marks, so its centre is a mean and needn't be a level. Weight in a distant band can pull a mark far out, and the centre too.", "The shares of the highest filled and the lowest empty state are means over any states that are degenerate with them. Those within 0.3 eV can differ, since a flatter band nearby can outweigh that state.", "These states are calculated without spin–orbit coupling, which would split Se 4p.", "The remaining notes are on the crystal's structure and ground state.", "The gap in r²SCAN+rVV10 is typically 20 to 30% too narrow, by our tests."], "caution": "Some of these results are doubtful; see the notes after them.", "values": {"filled_shells": {"Cd 4d": {"electrons_per_atom": 10.0, "centre_eV": -7.61, "lower_mark_eV": -7.8, "upper_mark_eV": -7.4}, "Se 4p": {"electrons_per_atom": 5.3, "centre_eV": -1.78, "lower_mark_eV": -3.7, "upper_mark_eV": -0.6}}, "shares_within_0.3_eV_of_the_valence_band_top_percent": {"Se 4p": 93, "Cd 4d": 4, "the rest": 3}, "shares_within_0.3_eV_of_the_conduction_band_bottom_percent": {"Se 4p": 10, "the rest": 89}, "shares_of_the_highest_filled_state_percent": {"Se 4p": 94, "Cd 4d": 5, "the rest": 2}, "shares_of_the_lowest_empty_state_percent": {"Se 4p": 4, "the rest": 96}}, "structure": {"cell": {"a": 4.27, "c": 30.065}, "sites": [["Mg", "4e", 0, 0, 0.4008], ["Cd", "2a", 0, 0, 0], ["Cd", "4e", 0, 0, 0.1984], ["Se", "2c", 0, 0.5, 0.25], ["Se", "4f", 0, 0.5, 0.0519], ["Se", "4f", 0, 0.5, 0.6466]], "relaxed_in": "r²SCAN+rVV10", "starting_structure": "a calculated one, made by putting other elements into a structure from the Materials Project or the Crystallography Open Database and relaxing it with the learned potential PET-OMat"}, "ground_state": {"method": "r²SCAN+rVV10", "program": "our DFT code", "energy_above_hull_meV_per_atom": 12, "magnetic_order": "none"}, "notes_on_the_results": {"notes": ["The rest of the states lies in shells that aren't named, such as most elements' outer s, or in no orbital, as between the atoms. At the conduction-band bottom it is so large that the named shells are a poor description. Most metals' empty p shells aren't projected on, so their neighbours' counts and shares take in part of that weight."]}, "run_times": {"this_property": ["Our DFT code, r²SCAN+rVV10 single point with density of states (10 atoms, 6×6×6 k-mesh, 13×13×13 k-mesh for the density of states): 75 s on 16 vCPUs (AMD EPYC)."]}}